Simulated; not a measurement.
{"formula": "CaNiCu", "space_group": "Cm", "property": "Bader charges", "method": {"name": "r²SCAN, with Bader's analysis of the density", "program": "our DFT code", "known_error": "In our tests on over 100 crystals, our DFT code's and VASP's mean charges of an element differed by 0.01 e in the median, and by about 0.3 e at most, in perchlorates, where our DFT code's match a calculation with all the electrons."}, "notes": ["Sites are numbered by element in the order of the structure's list, and are given only where an element's atoms differ by 0.05 e or more.", "A Bader charge is not an oxidation state: in a salt it's usually smaller, and in an alloy it also counts how the atoms share the space.", "Our own script averages the atoms' charges, and gives any maximum of the density on a bond between two like atoms of a non-metal or metalloid to those atoms.", "Electrons between the atoms, as in an electride, count as an atom's unless the density has a maximum there."], "caution": "The crystal's structure or ground state is in some doubt; see the notes after the results.", "structure": {"cell": {"a": 9.918, "b": 4.052, "c": 5.079, "beta": 92.37}, "sites": [["Ca", "2a", 0, 0, 0], ["Ca", "2a", 0.4223, 0, 0.4999], ["Ni", "2a", 0.1519, 0, 0.5157], ["Ni", "2a", 0.7079, 0, 0.7452], ["Cu", "2a", 0.2703, 0, 0.9886], ["Cu", "2a", 0.7077, 0, 0.2507]], "relaxed_in": "r²SCAN", "starting_structure": "a calculated one from the Alexandria database"}, "values": {"mean_charges_e": {"Ca": 1.27, "Ni": -0.68, "Cu": -0.59}, "charges_of_unlike_sites_e": {"Ni1": -0.77, "Ni2": -0.59, "Cu1": -0.67, "Cu2": -0.51}, "mean_basin_volumes_Å3": {"Ca": 14.2, "Ni": 18.4, "Cu": 18.4}}, "ground_state": {"method": "r²SCAN", "program": "our DFT code", "energy_above_hull_meV_per_atom": 38, "magnetic_order": "none"}, "notes_on_the_results": {"notes": ["The remaining notes are on the crystal's structure and ground state.", "Another structure of this formula, one from OQMD in space group Imma, lies 31 meV per atom below the crystal."]}, "run_times": {"this_property": ["Our DFT code, r²SCAN single point with Bader charges (6 atoms, 900 k-points): 2.2 min on 4 vCPUs (Intel Xeon)."]}}